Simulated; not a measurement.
{"formula": "In4Te3", "space_group": "Pnnm", "property": "surface energy and band edges", "of": {"face": "(1 2 0)", "terminations": ["In, with half a plane of Te at 0.21 Å and In at 0.47 Å beneath it as cut", "half a plane of Te, with Te at 0.60 Å beneath it as cut"]}, "method": {"name": "r²SCAN+rVV10 on a slab", "program": "dft"}, "notes": ["Those differ slightly, which adds to the error of any difference between the runs, and can by itself fail a check.", "The cut isn't flat, but goes round some atoms.", "The cut breaks 6.7 In–Te (3.16 to 3.47 Å) and 1.5 In–In (2.81 Å) bonds per nm², besides 3.0 In–Te (3.58 Å) contacts, for the two new faces together.", "The slab's two sides differ, so its energy and stress are their means, and any pair of numbers is in the order of the terminations.", "The slab is bare and stoichiometric. A learned potential (PET-OMat) chose its cut.", "The values leave out spin–orbit coupling.", "The remaining notes are on the crystal's structure and ground state.", "The ground state's band edges weren't searched for again with spin–orbit coupling, so its gap with that may be too wide. The ground state's two gaps alone don't show whether spin–orbit coupling has inverted the bands."], "caution": "Some of these results are doubtful; see the notes after them.", "values": {"mean_surface_energy_J_per_m2": null, "ionisation_energy_eV": null, "electron_affinity_eV": null}, "structure": {"cell": {"a": 12.838, "b": 15.713, "c": 4.454}, "sites": [["In", "4g", 0.0257, 0.1852, 0], ["In", "4g", 0.1063, 0.4292, 0], ["In", "4g", 0.1456, 0.0375, 0], ["In", "4g", 0.1554, 0.7145, 0], ["Te", "4g", 0.3525, 0.4241, 0], ["Te", "4g", 0.3598, 0.0961, 0], ["Te", "4g", 0.3628, 0.7758, 0]], "relaxed_in": "r²SCAN+rVV10", "starting_structure": "a measured one from the Crystallography Open Database", "slab": {"atoms": 84, "thickness_A": 20.1, "surface_cell": {"a": 4.45, "b": 30.1, "gamma": 90.0}}}, "ground_state": {"method": "r²SCAN+rVV10", "program": "dft", "energy_above_hull_meV_per_atom": 0, "magnetic_order": "none"}, "notes_on_the_results": {"notes": ["As cut, the slab has an electric field inside, from a polar cut or from charge that passes between its sides, and it wasn't relaxed. Another termination of this face needn't have one. Such a field tilts a slab's levels, and makes its energy depend on its thickness. So its figures are unreliable, and none is given as a value.", "The remaining notes are on the crystal's structure and ground state.", "In r²SCAN+rVV10, a gap as narrow as this crystal's is often half the real one, or less."], "on_the_method": {"known_error": "None applies, since it gives no value."}}, "run_times": {"this_property": ["The learned potential PET-OMat, first guess at the structure, which DFT may not use (28 atoms): 8 s on 4 vCPUs (Intel Xeon).", "The learned potential PET-OMat, screening and relaxations of candidate slabs, 3 runs (at most 128 atoms): from 64 s (1 face) to 6.8 min (12 faces) on 16 vCPUs, summing to 11 min.", "r²SCAN+rVV10 relaxation in a fixed cell (28 atoms, 10 k-points, cell with vacuum, 5 steps): 73 s on 4 vCPUs (Intel Xeon).", "r²SCAN+rVV10 relaxation in a fixed cell, 8 runs (cell with vacuum): from 37 s (28 atoms, 10 k-points, 6 steps) to 4.6 min (84 atoms, 18 k-points, 7 steps) on 16 vCPUs (AMD EPYC), summing to 14 min.", "r²SCAN+rVV10 single point, 4 runs (28 atoms): from 51 s (8 k-points, cell with vacuum) to 4.7 min (260 k-points) on 4 vCPUs, summing to 7.7 min.", "r²SCAN+rVV10 single point, 14 runs: from 13 s (28 atoms, 8 k-points, cell with vacuum) to 6.5 min (84 atoms, 26 k-points, cell with vacuum) on 16 vCPUs (AMD EPYC), summing to 20 min.", "r²SCAN+rVV10 single point with band energies, 5 runs: from 15 s (28 atoms, 24 k-points, bands at 1 k-point) to 4.2 min (84 atoms, 26 k-points, bands at 15 k-points, cell with vacuum) on 16 vCPUs (AMD EPYC), summing to 11 min.", "HSE06 single point (28 atoms, 10 k-points): 56 s on 32 vCPUs (AMD EPYC).", "HSE06 single point, 3 runs (28 atoms, 8 k-points, cell with vacuum): 12 to 19 min each on 16 vCPUs (AMD EPYC), summing to 49 min.", "HSE06 single point (56 atoms, 5 k-points, cell with vacuum): 83 min on 32 vCPUs (Intel Xeon).", "Together these used 73 vCPU-hours.", "These runs were for 5 cuts of its faces together."]}}